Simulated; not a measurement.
{"formula": "MgNi2O4", "space_group": "Cm", "property": "Bader charges", "method": {"name": "r²SCAN+U (U = 2.4 eV on Ni), with Bader's analysis of the density", "program": "our DFT code", "known_error": "In our tests on over 100 crystals, our DFT code's and VASP's mean charges of an element differed by 0.01 e in the median, and by about 0.3 e at most, in perchlorates, where our DFT code's match a calculation with all the electrons."}, "notes": ["Sites are numbered by element in the order of the structure's list, and are given only where an element's atoms differ by 0.05 e or more.", "A Bader charge is not an oxidation state: in a salt it's usually smaller, and in an alloy it also counts how the atoms share the space.", "Our own script averages the atoms' charges, and gives any maximum of the density on a bond between two like atoms of a non-metal or metalloid to those atoms.", "The remaining notes are on the crystal's structure and ground state.", "In our tests on oxides of divalent Mn or Ni, the gap in r²SCAN with a U was mostly too narrow, by up to 1.8 eV.", "r²SCAN+U can choose the wrong magnetic order, or give one to a crystal that really has none.", "With a U, an order of the d orbitals can distort a crystal far more than it really does."], "caution": "The crystal's structure or ground state is in some doubt; see the notes after the results.", "values": {"mean_charges_e": {"Mg": 1.75, "Ni": 1.46, "O": -1.16}, "charges_of_unlike_sites_e": {"Ni1": 1.56, "Ni2": 1.33, "Ni3": 1.57, "Ni4": 1.32, "Ni5": 1.35, "Ni6": 1.56, "Ni7": 1.47, "Ni8": 1.47, "Ni9": 1.46, "O1": -1.19, "O2": -1.24, "O3": -1.17, "O4": -1.19, "O5": -1.19, "O6": -1.16, "O7": -1.17, "O8": -1.19, "O9": -1.09, "O10": -1.17, "O11": -1.14, "O12": -1.19, "O13": -1.12, "O14": -1.15, "O15": -1.15, "O16": -1.14, "O17": -1.15, "O18": -1.22}, "mean_basin_volumes_Å3": {"Mg": 5.1, "Ni": 7.8, "O": 12.2}}, "structure": {"cell": {"a": 10.057, "b": 5.797, "c": 14.3, "beta": 90.88}, "sites": [["Mg", "2a", 0, 0, 0], ["Mg", "2a", 0.0059, 0, 0.6173], ["Mg", "2a", 0.0133, 0, 0.2349], ["Mg", "2a", 0.3337, 0, 0.6661], ["Mg", "2a", 0.3491, 0, 0.9006], ["Mg", "2a", 0.6634, 0, 0.3343], ["Ni", "2a", 0.1715, 0, 0.45], ["Ni", "2a", 0.3384, 0, 0.2833], ["Ni", "2a", 0.5066, 0, 0.117], ["Ni", "2a", 0.6745, 0, 0.9502], ["Ni", "2a", 0.6759, 0, 0.568], ["Ni", "2a", 0.8427, 0, 0.7837], ["Ni", "4b", 0.0916, 0.2493, 0.7834], ["Ni", "4b", 0.2565, 0.2501, 0.117], ["Ni", "4b", 0.42, 0.2496, 0.4505], ["O", "2a", 0.0192, 0, 0.3722], ["O", "2a", 0.1552, 0, 0.7143], ["O", "2a", 0.1922, 0, 0.1851], ["O", "2a", 0.323, 0, 0.5288], ["O", "2a", 0.3555, 0, 0.0378], ["O", "2a", 0.4835, 0, 0.3816], ["O", "2a", 0.5286, 0, 0.8518], ["O", "2a", 0.6575, 0, 0.1964], ["O", "2a", 0.6935, 0, 0.7041], ["O", "2a", 0.8206, 0, 0.0486], ["O", "2a", 0.855, 0, 0.5202], ["O", "2a", 0.9944, 0, 0.8628], ["O", "4b", 0.0837, 0.2274, 0.5215], ["O", "4b", 0.0949, 0.2764, 0.0455], ["O", "4b", 0.2537, 0.2763, 0.8547], ["O", "4b", 0.2588, 0.2233, 0.3783], ["O", "4b", 0.4183, 0.2241, 0.1884], ["O", "4b", 0.4302, 0.2739, 0.7121]], "relaxed_in": "r²SCAN+U (U = 2.4 eV on Ni)", "starting_structure": "a calculated one from the Materials Project"}, "ground_state": {"method": "r²SCAN+U", "program": "our DFT code", "energy_above_hull_meV_per_atom": 44, "magnetic_order": "ferrimagnetic"}, "notes_on_the_results": {"notes": ["The remaining notes are on the crystal's structure and ground state.", "The crystal's relaxation began in space group P3m1 with 42 atoms in the primitive cell, and didn't keep that symmetry.", "Another structure of this formula, one from our own calculations in space group Imma, lies 41 meV per atom below the crystal.", "In rougher runs, whose k-points may differ, another magnetic order lies only 3.9 meV per magnetic atom above the one that is given, and has a gap in r²SCAN+U that is about 0.3 eV wider."]}, "run_times": {"this_property": ["Our DFT code, r²SCAN+U single point with Bader charges (42 atoms, 120 k-points, spin-polarised): 4.8 min on 16 vCPUs (AMD EPYC)."]}}